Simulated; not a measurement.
{"subject": "A step of wet etching: the Si–H bond of Si–H at a corner of a ten-atom cage cut from silicon and capped with H, as on a (111) face, attacked in water by water, with 3 further water molecules", "context": "The cluster is a free molecule that stands for one site of silicon, with no lattice to hold it. The etchant is met in rinses and every aqueous bath. Clusters and etchants are crossed systematically, so this needn't be a workable etch, and one step's rate isn't a film's etch rate.", "cluster_smiles": "[SiH2]1[SiH]2[SiH2][SiH]3[SiH2][SiH]1[SiH2][Si:1]([H:2])([SiH2]2)[SiH2]3", "etchant_smiles": "[OH2:3]", "numbered_atoms": "1 is the centre, 2 leaves it, and 3 or an atom like it attacks. Protons on N, O, S and halogens are free to move, so the names are of the starting forms.", "total_charge": 0, "method": {"search": "A learned potential (OrbMol-v2), with a correction for the solvent that we fitted to DFT, searched at random for the complexes, intermediates and saddles, with protons passing directly or by way of the other molecules. It kept only paths on which the named etchant breaks the named bond, though a water may bind the centre too, and which leave the cluster's other bonds whole. So an attack by another of the molecules, on another bond or on a capping group may be faster. Most of that search ran on a quicker network that we taught to copy the potential, which then refined the lowest. All structures are closed shells, so no path by way of radicals, or of the solid's own electrons and holes, was searched.", "structures_and_vibrations": "B3LYP-D4 in PySCF, in a C-PCM continuum of water with SMD's radii (but at least 2 Å for metals), then converged the lowest candidates, followed each saddle downhill to both its ends by relaxations in short steps, and gave the vibrations, by differences of its forces. Its basis is def2-SVP on H to F, and def2-TZVP on heavier atoms without the main groups' f functions, with diffuse functions on N, chalcogens and halogens. Every structure, vibration and energy here is from DFT or beyond. ", "energies": "Final energies are single points by PySCF, in the def2-TZVPD basis with density fitting, in SMD's continuum of water at 25 °C, with SMD18's radii for Br and I and at least 2 Å for each metal. Elements past Kr have def2's scalar-relativistic core potentials, and there is no other relativity, no spin–orbit coupling and no counterpoise correction. The second continuum is C-PCM, with 1.2 times the van der Waals radii (1.32 Å for H, and at least 2.4 Å for metals) and no surface tensions. The values in a vacuum are on the same structures. There most ions with two or more negative charges don't bind their last electrons, which only the basis holds in. CCSD(T) is a composite estimate of its basis limit in a vacuum, with ωB97M-V's solvation energy added: Hartree–Fock in quadruple zeta, MP2's correlation extrapolated from triple and quadruple zeta (both by PySCF), and Psi4's DLPNO-CCSD(T) less its local MP2 in triple zeta, with its normal cut-offs, but for a tight one on pairs and looser ones on triples. The bases are jun-cc-pV(n+d)Z for H, B to F and Al to Cl, cc-pwCVnZ for the d block, and aug-cc-pwCVnZ less its highest diffuse shell for the heavier p block, with core potentials from Cu on. The d block's outer cores and the heavier p block's d shells are correlated, and other cores are frozen. On 14 small reactions of ours, the local approximation was 0.014 eV (0.6% of their mean size) from canonical CCSD(T) on average, and at most 0.04 eV (3%), and bound every complex a little too weakly.", "charges_and_bond_orders": "Charges, Wiberg's bond orders (both in intrinsic atomic orbitals) and frontier levels are ωB97M-V's in SMD. Atoms are numbered by their lines in that point's own structure, and angles are in degrees.", "free_energies": "A free energy adds to each method's energy the zero-point and thermal terms of a rigid rotor and harmonic oscillator, with Grimme's free-rotor entropy for soft modes, at 1 mol/L. Each state is the lowest arrangement that was found for it, with no symmetry number or entropy of conformers, so values are for one bond. Changes of conformer and of hydrogen bonds, the moves of protons away from an intermediate's centre or within the reactants' and products' complexes, and a metal's uptake of water are all taken to be fast.", "barriers_and_rates": "The barrier is the largest rise in free energy along the path, from the separate reactants, their complex, or any intermediate that is reached before that rise's top. B3LYP-D4, with estimated thermal terms, judges which minima off the path are so reached. But where such a minimum seemed deep enough to raise the barrier, and its way in lay within about 30 kJ/mol of that top, ωB97M-V at 25 °C settles it for all methods. Every method's barrier is along the path that is lowest by ωB97M-V, which needn't be its own lowest. Rates are Eyring's, with no tunnelling or recrossing. The continuum is that of pure water at 25 °C at every temperature, which is a rough stand-in for a hot or concentrated bath, and its own entropy is counted in the energy. Bringing molecules together costs a gas's entropy here, so a barrier from the separate reactants probably grows too fast with temperature, by roughly 15 kJ/mol in 100 K, and these rates give no reliable activation energy."}, "known_errors": "These calculations missed their check against measurements, in every method. On 31 measured rates of molecules in water, ωB97M-V's barriers are 13 kJ/mol (17%) off on average, which is over a hundredfold in rate. It orders 49 of 53 clearly different pairs of molecules' rates rightly, but its differences are about as far off as the measured ones are large. Against 19 etch rates of Si, Ge and their compounds, each taken as one site's barrier, it's 27 kJ/mol (30%) off, and orders only 16 of 21 clear pairs rightly, so it doesn't predict selectivities. Its 22 activation energies are 30 kJ/mol (51%) too low on average. No molecule tested an oxidation, fluoride's attack on Si, or any bond of Si or Ge but Si–O, and nothing tested HfO₂, ZrO₂, a low-k film or any III–V compound but AlN. For Si–Si and Si–H bonds, ωB97M-V's barriers are 4 kJ/mol (5%) off on average against five etch rates of silicon, in baths with no oxidant. In our own tests, three new searches in place of the one, with an earlier and less thorough way of following them up, moved 102 barriers by 4 kJ/mol (6%) on average, 13 of them by over 10, and by at most 26. Converging and vibrating the structures again in a triple-zeta basis on every atom moved 21 smaller cases' barriers by 1.2 kJ/mol (1.4%) on average, and by at most 4. The forces leave out the grid's response. Adding it, on a finer grid, moved 34 structures' free energies by 0.3 kJ/mol on average (0.4% of a typical barrier), and by at most 3.", "separate_reactants": {"about": "The zero of every level is the cluster alone at 1 mol/L, and the etchant together with its waters at 13.8 mol/L, which is pure water's 55.3 shared among such clusters, each in the continuum.", "cluster": {"centre": "Si8", "centre's_charge": 0.03, "centre's_neighbours": [{"atoms": "Si8–H22", "group": "H, which leaves", "length_ang": 1.492, "bond_order": 0.96, "charge": -0.08}, {"atoms": "Si8–Si7", "group": "SiH₂(Si)", "length_ang": 2.347, "bond_order": 0.99, "charge": 0.24, "angle_from_the_leaving_atom": 110}, {"atoms": "Si8–Si9", "group": "SiH₂(Si)", "length_ang": 2.347, "bond_order": 0.99, "charge": 0.24, "angle_from_the_leaving_atom": 110}, {"atoms": "Si8–Si10", "group": "SiH₂(Si)", "length_ang": 2.347, "bond_order": 0.99, "charge": 0.24, "angle_from_the_leaving_atom": 110}], "highest_filled_eV": -9.508, "lowest_empty_eV": 0.382}, "etchant_with_its_waters": {"molecules": "4 H₂O", "highest_filled_eV": -11.552}}, "mechanism": "associative: the centre takes a new group, and the bond breaks afterwards", "lowest_path_found": [{"point": "the reactants' complex", "molecules": "Si₁₀H₁₆ + 4 H₂O", "free_energy_at_25_C_kJ_per_mol": {"ωB97M-V": 18.3, "PBE0-D3(BJ)": 16.8, "r²SCAN-D4": 18.6, "LC-ωPBE-D3(BJ)": 17.0, "ωB97M-V in C-PCM": 26.6}, "energy_without_thermal_terms_by_ωB97M-V_kJ_per_mol": -21.7, "centre": "Si8", "centre's_charge": 0.03, "centre's_neighbours": [{"atoms": "Si8–H9", "group": "H, which leaves", "length_ang": 1.492, "bond_order": 0.96, "charge": -0.08}, {"atoms": "Si8–Si7", "group": "SiH₂(Si)", "length_ang": 2.346, "bond_order": 0.99, "charge": 0.24, "angle_from_the_leaving_atom": 110}, {"atoms": "Si8–Si10", "group": "SiH₂(Si)", "length_ang": 2.346, "bond_order": 0.99, "charge": 0.24, "angle_from_the_leaving_atom": 110}, {"atoms": "Si8–Si11", "group": "SiH₂(Si)", "length_ang": 2.348, "bond_order": 0.99, "charge": 0.24, "angle_from_the_leaving_atom": 110}]}, {"point": "saddle 1", "what": "Between the two ends of its descents, Si8–O13 forms, H32 moves from O15 to O12 and H38 moves from O13 to O15.", "unstable_mode_per_cm": "356i", "that_mode_mostly_changes": ["O15–H32", "O12–H32"], "free_energy_at_25_C_kJ_per_mol": {"ωB97M-V": 114.3, "PBE0-D3(BJ)": 106.2, "r²SCAN-D4": 101.4, "LC-ωPBE-D3(BJ)": 120.5, "ωB97M-V in C-PCM": 125.7}, "energy_without_thermal_terms_by_ωB97M-V_kJ_per_mol": 69.6, "note": "By ωB97M-V, with the thermal terms, it lies under a neighbouring minimum, and so is no barrier from that side.", "centre": "Si8", "centre's_charge": 0.41, "centre's_neighbours": [{"atoms": "Si8–H9", "group": "H, which leaves", "length_ang": 1.497, "bond_order": 0.89, "charge": -0.15}, {"atoms": "Si8–Si7", "group": "SiH₂(Si)", "length_ang": 2.35, "bond_order": 0.95, "charge": 0.19, "angle_from_the_leaving_atom": 117}, {"atoms": "Si8–Si10", "group": "SiH₂(Si)", "length_ang": 2.349, "bond_order": 0.96, "charge": 0.19, "angle_from_the_leaving_atom": 119}, {"atoms": "Si8–Si11", "group": "SiH₂(Si)", "length_ang": 2.578, "bond_order": 0.68, "charge": -0.0, "angle_from_the_leaving_atom": 84}, {"atoms": "Si8–O13", "group": "OH", "length_ang": 1.886, "bond_order": 0.38, "charge": -0.86, "hydrogen_bonds_accepted": 2, "angle_from_the_leaving_atom": 91}], "other_changing_bonds": [{"atoms": "O12–H32", "length_ang": 1.15, "bond_order": 0.48}, {"atoms": "O13–H38", "length_ang": 1.57, "bond_order": 0.18}, {"atoms": "O15–H32", "length_ang": 1.28, "bond_order": 0.36}, {"atoms": "O15–H38", "length_ang": 1.023, "bond_order": 0.67}]}, {"point": "intermediate 1", "what": "an adduct", "molecules": "Si₁₀H₁₇O⁻ + H₃O⁺ + 2 H₂O", "free_energy_at_25_C_kJ_per_mol": {"ωB97M-V": 118.6, "PBE0-D3(BJ)": 111.6, "r²SCAN-D4": 107.1, "LC-ωPBE-D3(BJ)": 126.2, "ωB97M-V in C-PCM": 130.6}, "energy_without_thermal_terms_by_ωB97M-V_kJ_per_mol": 68.0, "centre": "Si8", "centre's_charge": 0.42, "centre's_neighbours": [{"atoms": "Si8–H9", "group": "H, which leaves", "length_ang": 1.497, "bond_order": 0.89, "charge": -0.15}, {"atoms": "Si8–Si7", "group": "SiH₂(Si)", "length_ang": 2.349, "bond_order": 0.95, "charge": 0.19, "angle_from_the_leaving_atom": 117}, {"atoms": "Si8–Si10", "group": "SiH₂(Si)", "length_ang": 2.348, "bond_order": 0.96, "charge": 0.19, "angle_from_the_leaving_atom": 119}, {"atoms": "Si8–Si11", "group": "SiH₂(Si)", "length_ang": 2.594, "bond_order": 0.66, "charge": -0.01, "angle_from_the_leaving_atom": 83}, {"atoms": "Si8–O13", "group": "OH", "length_ang": 1.871, "bond_order": 0.39, "charge": -0.86, "hydrogen_bonds_accepted": 2, "angle_from_the_leaving_atom": 92}]}, {"point": "saddle 2", "what": "Between the two ends of its descents, Si8–H9 breaks, H33 moves from O13 to H9 and H35 moves from O14 to O13.", "unstable_mode_per_cm": "689i", "that_mode_mostly_changes": ["H9–H33", "Si8–H9", "O13–H33"], "free_energy_at_25_C_kJ_per_mol": {"ωB97M-V": 148.5, "PBE0-D3(BJ)": 135.1, "r²SCAN-D4": 125.1, "LC-ωPBE-D3(BJ)": 152.5, "ωB97M-V in C-PCM": 157.9}, "energy_without_thermal_terms_by_ωB97M-V_kJ_per_mol": 110.2, "centre": "Si8", "centre's_charge": 0.52, "centre's_neighbours": [{"atoms": "Si8–H9", "group": "H, which leaves", "length_ang": 1.734, "bond_order": 0.42, "charge": -0.3}, {"atoms": "Si8–Si7", "group": "SiH₂(Si)", "length_ang": 2.358, "bond_order": 0.93, "charge": 0.2, "angle_from_the_leaving_atom": 86}, {"atoms": "Si8–Si10", "group": "SiH₂(Si)", "length_ang": 2.458, "bond_order": 0.75, "charge": 0.08, "angle_from_the_leaving_atom": 170}, {"atoms": "Si8–Si11", "group": "SiH₂(Si)", "length_ang": 2.36, "bond_order": 0.93, "charge": 0.17, "angle_from_the_leaving_atom": 89}, {"atoms": "Si8–O15", "group": "OH", "length_ang": 1.727, "bond_order": 0.63, "charge": -0.87, "hydrogen_bonds_accepted": 1, "angle_from_the_leaving_atom": 84}], "other_changing_bonds": [{"atoms": "H9–H33", "length_ang": 1.143, "bond_order": 0.27}, {"atoms": "O13–H33", "length_ang": 1.112, "bond_order": 0.54}, {"atoms": "O13–H35", "length_ang": 1.054, "bond_order": 0.6}, {"atoms": "O14–H35", "length_ang": 1.462, "bond_order": 0.23}]}, {"point": "the products' complex", "molecules": "Si₁₀H₁₆O + H₂ + 3 H₂O", "free_energy_at_25_C_kJ_per_mol": {"ωB97M-V": -22.2, "PBE0-D3(BJ)": -18.4, "r²SCAN-D4": -26.7, "LC-ωPBE-D3(BJ)": -20.4, "ωB97M-V in C-PCM": -20.9}, "energy_without_thermal_terms_by_ωB97M-V_kJ_per_mol": -45.3, "centre": "Si8", "centre's_charge": 0.53, "centre's_neighbours": [{"atoms": "Si8–H9", "group": "H₂, which leaves", "length_ang": 4.272, "bond_order": 0, "charge": -0.0}, {"atoms": "Si8–Si7", "group": "SiH₂(Si)", "length_ang": 2.353, "bond_order": 0.95, "charge": 0.2}, {"atoms": "Si8–Si10", "group": "SiH₂(Si)", "length_ang": 2.347, "bond_order": 0.97, "charge": 0.21}, {"atoms": "Si8–Si11", "group": "SiH₂(Si)", "length_ang": 2.355, "bond_order": 0.95, "charge": 0.17}, {"atoms": "Si8–O15", "group": "OH", "length_ang": 1.677, "bond_order": 0.75, "charge": -0.89, "hydrogen_bonds_accepted": 1}], "imaginary_modes_counted_as_real_per_cm": ["95i", "47i"]}], "barrier": {"at_25_C_kJ_per_mol": {"ωB97M-V": 148.5, "PBE0-D3(BJ)": 135.1, "r²SCAN-D4": 125.1, "LC-ωPBE-D3(BJ)": 152.5, "ωB97M-V in C-PCM": 157.9}, "range_over_the_methods_kJ_per_mol": 32.8, "that_range_as_percent_of_ωB97M-V's_barrier": 22, "by_ωB97M-V_it_runs": "from the separate reactants to saddle 2", "its_parts_by_ωB97M-V_kJ_per_mol": {"energy_in_a_vacuum": 145.0, "the_continuum": -34.8, "zero_point_energy": -9.0, "thermal_enthalpy": -1.3, "minus_T_times_entropy": 48.6}, "the_same_rise_by_the_structures'_B3LYP-D4_kJ_per_mol": 160.4}, "rates": [{"celsius": 25, "barrier_by_ωB97M-V_kJ_per_mol": 148.5, "log10_of_the_rate_per_second_in_pure_water": {"ωB97M-V": -13.2, "PBE0-D3(BJ)": -10.9, "r²SCAN-D4": -9.1, "LC-ωPBE-D3(BJ)": -13.9, "ωB97M-V in C-PCM": -14.9}}, {"celsius": 80, "barrier_by_ωB97M-V_kJ_per_mol": 158.3, "log10_of_the_rate_per_second_in_pure_water": {"ωB97M-V": -10.5, "PBE0-D3(BJ)": -8.6, "r²SCAN-D4": -7.1, "LC-ωPBE-D3(BJ)": -11.1, "ωB97M-V in C-PCM": -11.9}}, {"celsius": 160, "barrier_by_ωB97M-V_kJ_per_mol": 172.6, "log10_of_the_rate_per_second_in_pure_water": {"ωB97M-V": -7.9, "PBE0-D3(BJ)": -6.2, "r²SCAN-D4": -5.0, "LC-ωPBE-D3(BJ)": -8.3, "ωB97M-V in C-PCM": -9.0}}], "net_reaction": {"about": "That bond's reaction with the neutral reagent, between separate molecules in the continuum with no explicit water, each at 1 mol/L but for water, which is pure. Against eight measured equilibria, ωB97M-V's net reactions are 28 kJ/mol (109%) too favourable for the four in which HF replaces a borate's OH, and 6 (47%) off on average for the rest.", "smiles": "O + [SiH2]1[SiH]2[SiH2][SiH]3[SiH2][SiH]1[SiH2][SiH]([SiH2]2)[SiH2]3 >> O[Si]12[SiH2][SiH]3[SiH2][SiH]([SiH2][SiH]([SiH2]3)[SiH2]1)[SiH2]2 + [H][H]", "free_energy_at_25_C_kJ_per_mol": {"ωB97M-V": -37.4, "PBE0-D3(BJ)": -30.8, "r²SCAN-D4": -42.5, "LC-ωPBE-D3(BJ)": -33.0, "CCSD(T)": -34.0, "ωB97M-V in C-PCM": -44.7}, "energy_without_thermal_terms_by_ωB97M-V_kJ_per_mol": -24.8}, "other_saddles_or_held_points": {"about": "These are the structures' own B3LYP-D4 energies, with no thermal terms, above the reactants' complex. None is on the paths above.", "list": [{"between": ["the reactants' complex", "the products' complex"], "is_a_saddle": true, "energy_kJ_per_mol": 148.6, "changing_bonds_ang": ["Si–Si 2.51", "Si–H 1.66", "H–H 1.19", "O–H 1.45", "O–H 1.06", "O–H 1.08"]}]}, "starts_in_the_search": 9225, "series": ["Si–H on cages cut from silicon, in which what changes is the site", "Si–H at a corner of a ten-atom cage cut from silicon and capped with H, as on a (111) face with each etchant"], "structures_ang": {"the separate cluster": ["Si 2.608 -0.470 -0.555", "Si 1.339 -1.629 1.045", "Si -0.480 -2.666 -0.016", "Si -1.821 -1.046 -1.058", "Si -0.543 0.114 -2.649", "Si 1.279 1.159 -1.601", "Si 0.479 2.664 0.014", "Si -0.793 1.516 1.619", "Si 0.545 -0.113 2.651", "Si -2.605 0.468 0.556", "H 3.126 -1.426 -1.574", "H 3.776 0.179 0.103", "H 2.189 -2.660 1.708", "H -1.287 -3.418 0.986", "H 0.016 -3.638 -1.030", "H -2.979 -1.706 -1.727", "H -0.052 -0.833 -3.688", "H -1.392 1.138 -3.322", "H 2.089 1.896 -2.615", "H -0.364 3.701 -0.643", "H 1.624 3.352 0.674", "H -1.299 2.478 2.642", "H -0.253 -0.840 3.678", "H 1.694 0.539 3.339", "H -3.433 -0.253 1.562", "H -3.466 1.494 -0.097"], "the reactants' complex": ["Si 1.195 0.342 2.148", "Si 1.326 1.754 0.278", "Si 0.134 3.725 0.729", "Si -2.115 3.213 1.165", "Si -2.230 1.792 3.031", "Si -1.047 -0.188 2.594", "Si -2.007 -1.252 0.735", "Si -1.865 0.147 -1.143", "H -2.461 -0.536 -2.328", "Si 0.372 0.699 -1.588", "Si -3.047 2.126 -0.695", "O 3.658 -1.910 -0.793", "O 0.415 -3.426 -2.342", "O 2.790 -2.461 -3.351", "O 1.561 -3.422 0.149", "H 1.790 1.024 3.331", "H 1.971 -0.905 1.905", "H 2.754 2.080 -0.006", "H 0.225 4.648 -0.437", "H 0.728 4.419 1.907", "H -2.871 4.469 1.444", "H -1.650 2.476 4.220", "H -3.653 1.474 3.336", "H -1.121 -1.090 3.780", "H -3.437 -1.556 1.020", "H -1.312 -2.543 0.474", "H 0.424 1.624 -2.756", "H 1.146 -0.518 -1.936", "H -2.992 3.025 -1.882", "H -4.478 1.813 -0.427", "H 3.548 -0.965 -0.607", "H 2.323 -2.832 -0.078", "H 0.219 -4.342 -2.587", "H 1.900 -2.806 -3.090", "H 2.607 -1.669 -3.878", "H 3.405 -2.017 -1.743", "H 1.060 -2.943 0.826", "H 0.737 -3.471 -1.406"], "saddle 1": ["Si 1.054 0.334 2.496", "Si 1.374 1.804 0.698", "Si 0.007 3.693 0.951", "Si -2.219 2.965 0.907", "Si -2.494 1.738 2.885", "Si -1.214 -0.219 2.700", "Si -1.926 -1.432 0.815", "Si -1.052 -0.629 -1.212", "H -1.881 -0.823 -2.443", "Si 0.871 0.715 -1.325", "Si -2.473 1.503 -0.928", "O 3.557 -2.710 -1.847", "O -0.067 -2.196 -1.577", "O 1.704 -2.394 -3.588", "O 1.920 -2.880 -0.069", "H 1.559 0.942 3.761", "H 1.854 -0.907 2.267", "H 2.810 2.216 0.667", "H 0.287 4.634 -0.173", "H 0.341 4.413 2.215", "H -3.123 4.158 0.947", "H -2.086 2.518 4.089", "H -3.922 1.351 3.082", "H -1.397 -1.064 3.920", "H -3.417 -1.353 0.785", "H -1.602 -2.870 1.070", "H 0.654 1.772 -2.357", "H 2.113 -0.005 -1.737", "H -2.360 2.417 -2.122", "H -3.943 1.170 -0.916", "H 4.110 -1.915 -1.757", "H 2.848 -2.769 -0.943", "H -0.640 -2.974 -1.677", "H 0.977 -2.267 -2.913", "H 1.741 -1.566 -4.092", "H 2.913 -2.543 -2.632", "H 2.041 -2.226 0.640", "H 1.083 -2.602 -0.589"], "intermediate 1": ["Si 1.032 0.324 2.516", "Si 1.375 1.782 0.713", "Si 0.022 3.682 0.957", "Si -2.210 2.973 0.899", "Si -2.509 1.747 2.875", "Si -1.240 -0.218 2.699", "Si -1.940 -1.434 0.811", "Si -1.043 -0.649 -1.213", "H -1.878 -0.823 -2.444", "Si 0.876 0.701 -1.316", "Si -2.460 1.504 -0.930", "O 3.560 -2.662 -1.924", "O -0.069 -2.207 -1.572", "O 1.680 -2.424 -3.555", "O 1.973 -2.863 -0.022", "H 1.522 0.943 3.781", "H 1.831 -0.921 2.310", "H 2.814 2.184 0.690", "H 0.317 4.620 -0.166", "H 0.356 4.400 2.222", "H -3.104 4.174 0.935", "H -2.104 2.522 4.084", "H -3.941 1.371 3.060", "H -1.438 -1.060 3.918", "H -3.431 -1.348 0.766", "H -1.627 -2.873 1.078", "H 0.657 1.765 -2.341", "H 2.120 -0.011 -1.734", "H -2.343 2.415 -2.127", "H -3.933 1.180 -0.922", "H 4.093 -1.849 -1.867", "H 2.964 -2.726 -1.039", "H -0.638 -2.990 -1.649", "H 0.950 -2.294 -2.875", "H 1.701 -1.610 -4.082", "H 2.842 -2.523 -2.690", "H 2.083 -2.200 0.679", "H 1.140 -2.604 -0.526"], "saddle 2": ["Si -0.616 0.047 4.174", "Si -0.728 -1.815 2.755", "Si 1.478 -2.443 2.278", "Si 2.481 -0.718 1.049", "Si 2.530 1.234 2.349", "Si 0.349 1.820 2.984", "Si -0.919 2.292 1.060", "Si -0.877 0.602 -0.583", "H -0.461 1.861 -1.701", "Si -1.834 -1.216 0.766", "Si 1.263 -0.331 -0.926", "O -1.759 -1.812 -3.329", "O 0.058 1.892 -3.895", "O 0.150 -0.496 -4.680", "O -2.195 0.324 -1.663", "H 0.185 -0.252 5.396", "H -1.982 0.442 4.625", "H -1.414 -2.935 3.470", "H 1.502 -3.699 1.474", "H 2.247 -2.703 3.529", "H 3.881 -1.101 0.693", "H 3.379 1.024 3.556", "H 3.142 2.346 1.566", "H 0.405 3.038 3.849", "H -0.445 3.600 0.518", "H -2.332 2.514 1.496", "H -1.953 -2.494 -0.010", "H -3.240 -0.907 1.187", "H 1.124 -1.645 -1.623", "H 2.109 0.518 -1.818", "H -2.554 -2.005 -3.848", "H -2.025 -1.105 -2.692", "H -0.198 1.886 -2.812", "H 0.949 2.281 -3.970", "H 0.121 0.890 -4.215", "H 0.994 -0.913 -4.446", "H -0.553 -1.025 -4.207", "H -2.259 1.006 -2.354"], "the products' complex": ["Si -1.349 -3.759 1.223", "Si -1.782 -2.905 -0.920", "Si 0.195 -2.966 -2.185", "Si 1.844 -1.659 -1.145", "Si 2.265 -2.510 1.001", "Si 0.297 -2.460 2.278", "Si -0.465 -0.245 2.452", "Si -0.902 0.628 0.311", "H 2.427 2.229 2.457", "Si -2.534 -0.686 -0.747", "Si 1.072 0.552 -0.969", "O 0.776 4.549 -1.577", "O -1.671 3.399 -2.127", "O 0.319 4.020 1.073", "O -1.495 2.194 0.389", "H -0.886 -5.170 1.114", "H -2.598 -3.747 2.034", "H -2.831 -3.730 -1.587", "H -0.068 -2.450 -3.557", "H 0.666 -4.374 -2.307", "H 3.097 -1.694 -1.954", "H 3.319 -1.696 1.669", "H 2.763 -3.910 0.901", "H 0.568 -3.003 3.641", "H -1.706 -0.203 3.276", "H 0.563 0.588 3.139", "H -2.810 -0.140 -2.106", "H -3.805 -0.642 0.029", "H 2.123 1.402 -0.343", "H 0.803 1.095 -2.331", "H 1.484 4.002 -1.950", "H -0.063 4.128 -1.889", "H -1.641 2.690 -2.787", "H -1.726 2.934 -1.261", "H 1.090 3.596 1.480", "H 0.600 4.242 0.149", "H 2.906 2.819 2.403", "H -0.848 2.882 0.723"]}, "run_times": ["search by a learned potential (OrbMol-v2) plus a model of solvation (38 atoms): 957 s on 32 vCPUs (AMD EPYC).", "convergence of saddles, with the descents to their ends, by B3LYP-D4 in C-PCM water, in PySCF, 3 runs (38 atoms): 1,542 to 2,504 s each on 16 vCPUs (AMD EPYC, Intel Xeon).", "relaxation of the lowest candidates by B3LYP-D4 in C-PCM water, in PySCF, 7 runs (26 to 38 atoms): 52 to 1,211 s each on 16 vCPUs (AMD EPYC).", "vibrations by B3LYP-D4 in C-PCM water, in PySCF, 12 runs (26 to 38 atoms): 543 to 2,030 s each on 32 vCPUs (AMD EPYC, Intel Xeon).", "search by a learned potential (OrbMol-v2) plus a model of solvation, 3 runs (12 to 27 atoms): 37 to 287 s each on 16 vCPUs (AMD EPYC).", "relaxation of the lowest candidates by B3LYP-D4 in C-PCM water, in PySCF, 3 runs (2 to 12 atoms): 12 to 133 s each on 4 vCPUs (AMD EPYC).", "vibrations by B3LYP-D4 in C-PCM water, in PySCF, 3 runs (2 to 12 atoms): 4 to 235 s each on 4 vCPUs (AMD EPYC, Intel Xeon).", "search by a learned potential (OrbMol-v2) plus a model of solvation, 2 runs (2 to 3 atoms): 10 to 13 s each on 4 vCPUs (AMD EPYC).", "def2-TZVPD single points in PySCF, in four functionals in SMD water, and in ωB97M-V also in C-PCM and a vacuum, 6 runs (27 to 38 atoms): 598 to 1,844 s each on 8 vCPUs (AMD EPYC, Intel Xeon).", "def2-TZVPD single points in PySCF, in four functionals in SMD water, and in ωB97M-V also in C-PCM and a vacuum, 4 runs (2 to 26 atoms): 5 to 874 s each on 4 vCPUs (AMD EPYC)."]}